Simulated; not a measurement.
{"material": "amorphous Ta₂O₅", "defect": "Na in place of Ta", "method": "These results are calculated by density functional theory, in the hybrid HSE06 unless a key names another functional. The film is modelled by 6 periodic cells, with no surface, which were chosen from 8 for a low energy and a wide gap. First the learned potential PET-MAD-S 1.6 quenched them from the melt at about 70 K/ps, with springs to keep hot anions from pairing. r²SCAN then aged each by keeping whichever of over 100 local disturbances lowered it, and r²SCAN+rVV10 relaxed it to zero stress. Plain r²SCAN then relaxed its atoms once more. Each site is a random Ta atom of a cell. The film only relaxes about the defect, and isn't melted or annealed with it, so an impurity that was there during growth may be bonded otherwise. Our plane-wave PAW DFT code relaxed each charge at fixed volume and spin, first in r²SCAN (500 eV) from distorted starts and from the neighbouring charges' structures, and then in HSE06 (450 eV) from the best of those, at Γ. Spin–orbit coupling and zero-point motion are left out. Charged cells have Kumagai and Oba's correction, and vertical levels that of Gake et al., both in our own code, with the film's dielectric constants from perturbation theory in r²SCAN, at Γ in one to three of its cells.", "known_error": "In our tests, mostly on vacancies, H and main-group guests in oxides and nitrides, a site's thermodynamic level in HSE06 moved by 0.05 eV in VASP at the same structures (root mean square), by 0.2 in a cell four times as large, and by 0.2 with 60% more starts, which moved a mean of six sites by 0.1. Most hardly moved, and a few by 1 eV or more. Those starts moved HSE06's vertical levels by 0.4 eV, and formation energies in both HSE06 and r²SCAN by 0.2, apart from two sites in Si₃N₄. Where we compared them, HSE06's gaps of such cells lay from about 1.5 eV under measured ones (SiO₂ and AlN) to about 1 over (Nb₂O₅), so whether a level near an edge is in a real film's gap isn't settled.", "check_against_measurements": "In HSE06, eleven vertical levels in amorphous oxides were 0.9 eV from measured absorption, photoemission and detrapping energies (root mean square), which misses our bar of 0.6, though an absorption also has the attraction that these leave out. The error in a change was 1.2 eV, against 2.1 for predicting none. HSE06's thermodynamic levels in two silicate glasses failed against redox potentials in melts: under 80% of pairs were in order, and changes were worse than predicting none. A melt compensates each charge and these cells don't, and the errors follow the defect's charge, by about 1 eV for each unit.", "definitions": "A level is the Fermi level at which two relaxed charges are equal in energy, whatever barrier lies between them. A vertical level keeps the atoms of its first charge, and has no attraction between electron and hole. Each method's edges are its own highest filled and lowest empty levels of the same cell with nothing added. They can be tail states, and they and the film's own traps can lie on the miscoordinated atoms that a fast quench leaves. U is the level at which a charge gains an electron less that at which it loses one. It is given only at sites where every carrier is on or beside the defect, and the spin on the Na changes in both steps with no bond between anions made or broken, so its mean needn't be the difference of the mean levels. A carrier counts as spread if under about half of it lies in a sphere of 15 atoms' volume. So small a cell can't hold a shallow, hydrogen-like state. A state with no unpaired electron is spin-restricted. Each method has its own state of each charge, which is the lowest that it found, except that one with a spread carrier has to be 0.7 eV lower to count, and one with a carrier trapped elsewhere 0.5 eV. Charges that weren't tried can be lower, as the film itself can trap further carriers. A bond is any contact within 0.45 Å of the covalent radii's sum that no third atom bridges at over 80°. Formation energies have the Fermi level at the method's own valence edge, and exchange atoms with bcc Na and bcc Ta. They leave out what the glass itself gained, where undoing the defect shows a gain. If the Na held all the change, its formal valence would be the charge plus 5. An atom's spin or share is that in its Voronoi cell.", "charges_tried": ["−2", "−3", "−4"], "site": "3 of 6", "place_angstrom": [6.67, 9.5, 6.53], "bonds_of_the_Ta_that_was_there_in_r2scan": "O at 1.87, O at 1.94, O at 1.96, O at 2.00, O at 2.08, O at 2.13 Å", "the_host_cells_atoms_by_number_of_bonds_in_r2scan": {"O": {"2": 53, "3": 22}, "Ta": {"5": 11, "6": 16, "7": 3}}, "structure_before_relaxing_made_from_the_r2scan_host": {"lattice_angstrom": [[11.624, -0.407, 0.183], [-0.397, 11.579, -0.076], [0.184, -0.077, 10.814]], "positions_angstrom": {"O1": [2.91, 5.74, 5.23], "O2": [9.47, 3.87, 9.41], "O3": [9.46, 6.57, 5.04], "O4": [4.05, 11.35, 11.11], "O5": [1.87, 8.79, 4.01], "O6": [4.8, 4.68, 3.79], "O7": [8.58, 9.22, 6.25], "O8": [9.9, 10.97, 2.96], "O9": [0.18, 5.49, 5.6], "O10": [2.19, 9.93, 1.69], "O11": [-0.23, 8.32, 6.18], "O12": [9.39, 3.57, 1.46], "O13": [-0.16, 4.14, 3.32], "O14": [2.23, 11.22, 5.72], "O15": [3.24, 1.93, 1.43], "O16": [4.48, 6.99, 6.96], "O17": [4.44, 8.81, 9.88], "O18": [5.48, 8.97, 5.09], "O19": [1.56, 3.87, 1.14], "O20": [4.92, 6.21, 9.63], "O21": [5.24, 0.93, 8.6], "O22": [9.74, 9.31, 0.92], "O23": [8.48, 1.84, 3.33], "O24": [10.16, 2.31, 7.24], "O25": [7.59, 8.34, 3.46], "O26": [4.18, 1.59, 3.75], "O27": [10.09, -0.37, 7.92], "O28": [4.41, 3.44, 9.27], "O29": [1.49, 6.33, 2.96], "O30": [11.2, 1.51, 1.53], "O31": [-0.09, 6.08, 8.19], "O32": [5.13, 4.33, 6.66], "O33": [-0.27, 8.4, 2.58], "O34": [5.94, 2.55, 2.35], "O35": [7.23, 10.84, 2.43], "O36": [6.73, 3.68, 8.77], "O37": [1.76, 13.21, -1.05], "O38": [2.32, 7.27, 9.05], "O39": [6.88, 7.98, 7.79], "O40": [6.9, 8.16, 10.64], "O41": [7.65, 4.67, 3.51], "O42": [7.25, 4.02, 0.59], "O43": [9.58, 0.05, 10.85], "O44": [4.47, 10.83, 3.06], "O45": [11.07, 4.9, 0.4], "O46": [9.02, 6.4, 2.07], "O47": [0.69, 7.58, 11.17], "O48": [9.08, 4.74, 6.98], "O49": [2.39, 8.75, 6.8], "O50": [6.99, 10.84, 4.9], "O51": [8.37, 1.56, 9.04], "O52": [4.29, 4.05, 0.85], "O53": [3.9, 2.04, 6.41], "O54": [9.53, 7.35, 7.84], "O55": [-0.35, 10.74, 5.89], "O56": [5.95, 5.96, 11.87], "O57": [0.88, 0.93, 7.91], "O58": [3.18, -1.08, 8.9], "O59": [7.08, 11.04, 7.51], "O60": [3.07, 7.34, 1.13], "O61": [5.25, 8.53, 2.11], "O62": [0.72, -0.31, 0.19], "O63": [7.61, 5.75, 9.79], "O64": [0.04, 9.92, 8.49], "O65": [0.96, 2.04, 5.49], "O66": [4.92, 9.73, 7.63], "O67": [6.52, 6.42, 5.03], "O68": [2.02, 0.41, 3.39], "O69": [6.92, -0.78, 10.13], "O70": [1.96, 4.55, 9.61], "O71": [7.03, 2.34, 6.74], "O72": [9.84, 0.5, 5.37], "O73": [8.9, 9.35, 9.11], "O74": [9.72, 6.78, 10.38], "O75": [2.49, 3.43, 3.85], "Ta76": [10.29, 7.63, 1.27], "Ta77": [10.3, 11.22, 1.13], "Ta78": [0.98, 6.12, 9.67], "Ta79": [8.75, 0.09, 3.91], "Ta80": [5.81, 4.73, 10.26], "Ta81": [4.82, 5.68, 5.52], "Ta82": [10.14, 9.24, 7.38], "Ta83": [10.43, 6.03, 6.7], "Ta84": [1.26, 9.54, 5.57], "Ta85": [11.37, 3.35, 1.74], "Ta86": [1.44, 5.05, 4.26], "Ta87": [9.15, 4.9, 10.83], "Ta88": [5.32, 2.56, 7.62], "Ta89": [5.12, -0.74, 9.55], "Ta90": [1.64, 8.18, 2.1], "Ta91": [2.95, 3.08, 10.59], "Ta92": [7.98, 7.63, 9.27], "Ta93": [4.91, 7.6, 0.51], "Ta94": [6.03, 9.7, 3.36], "Ta95": [8.53, -0.27, 9.2], "Ta96": [7.65, 3.27, 2.39], "Ta97": [1.54, -0.26, 9.19], "Ta98": [4.18, 3.25, 2.73], "Ta99": [2.67, 1.37, 5.02], "Ta100": [3.47, 0.06, 2.2], "Ta101": [11.16, 0.83, 6.7], "Ta102": [8.04, 6.6, 3.88], "Ta103": [8.47, 3.08, 7.84], "Ta104": [3.69, 8.22, 8.07], "Na105": [6.67, 9.5, 6.53]}}, "gap_in_hse06_ev": 4.79, "gap_in_r2scan_ev": 3.71, "levels": [{"charges": "−2/−3", "above_valence_edge_in_hse06_ev": 2.28, "below_conduction_edge_in_hse06_ev": 2.51, "above_valence_edge_in_r2scan_ev": 1.35, "notes_on_hse06": ["Here the spin changes on the atoms beside the Na, and hardly on the Na itself."]}, {"charges": "−3/−4", "above_valence_edge_in_hse06_ev": 1.67, "below_conduction_edge_in_hse06_ev": 3.12, "above_valence_edge_in_r2scan_ev": 0.83, "notes_on_hse06": ["Here the spin changes on the atoms beside the Na, and hardly on the Na itself."]}, {"charges": "−2/−4", "above_valence_edge_in_hse06_ev": 1.98, "below_conduction_edge_in_hse06_ev": 2.82, "above_valence_edge_in_r2scan_ev": 1.09}], "vertical_levels": [{"from_charge": "−3", "to_charge": "−4", "above_valence_edge_in_hse06_ev": 3.71, "below_conduction_edge_in_hse06_ev": 1.09}], "states_in_hse06": [{"charge": "−2", "unpaired_electrons": 0, "carriers": "on or beside the defect", "lowest_of_the_charges_tried_at_fermi_levels": "below 1.98 eV", "formation_energy_in_r2scan_ev": 11.42, "correction_included_in_hse06_ev": 0.51, "bonds_of_the_added_Na": "O at 2.21, O at 2.26, O at 2.27, O at 2.51, O at 2.68, O at 2.73 Å", "new_bonds_between_anions": ["O7–O27 at 1.44 Å"], "other_minima": [{"uncorrected_energy_over_this_in_hse06_ev": 0.14, "unpaired_electrons": 0}, {"uncorrected_energy_over_this_in_hse06_ev": 0.36, "unpaired_electrons": 0}], "unpaired_electrons_tried_in_either_method": [0, 2], "starts": {"HSE06": 3, "r²SCAN": 36}, "largest_force_ev_per_angstrom": 0.04, "relaxed_positions_of_atoms_that_moved_over_0.15_angstrom": {"O1": [2.94, 5.02, 5.64], "O4": [4.24, 11.28, 11.16], "O5": [1.92, 8.84, 4.27], "O6": [4.69, 4.65, 3.65], "O7": [8.66, 10.12, 6.65], "O8": [9.73, 11.03, 2.96], "O10": [2.38, 9.85, 1.83], "O12": [9.43, 3.79, 1.55], "O13": [-0.02, 4.24, 3.25], "O16": [4.44, 6.86, 6.61], "O18": [5.2, 9.0, 5.03], "O19": [1.66, 4.0, 1.15], "O21": [5.02, 0.95, 8.61], "O22": [9.99, 9.34, 1.02], "O23": [7.88, 2.24, 4.15], "O24": [10.17, 2.15, 7.41], "O25": [7.42, 8.25, 3.23], "O27": [9.64, -0.48, 7.62], "O29": [2.06, 6.3, 3.4], "O30": [11.19, 1.71, 1.39], "O31": [-0.21, 6.16, 8.08], "O32": [5.54, 4.22, 6.56], "O33": [0.19, 7.95, 2.21], "O34": [5.96, 2.55, 2.19], "O35": [8.37, 12.94, 2.0], "O36": [6.73, 3.56, 8.88], "O37": [1.47, 13.35, -0.97], "O38": [2.51, 7.0, 8.8], "O39": [6.3, 7.91, 8.11], "O40": [6.78, 8.18, 10.79], "O41": [7.7, 4.71, 3.27], "O43": [10.61, -0.05, 10.05], "O44": [4.73, 10.88, 2.88], "O45": [11.12, 5.09, 0.38], "O46": [9.15, 6.5, 1.98], "O47": [0.49, 7.8, 10.41], "O48": [9.11, 4.57, 7.01], "O49": [2.44, 8.67, 7.01], "O50": [7.09, 10.85, 4.19], "O51": [8.43, 1.43, 9.32], "O53": [4.04, 2.05, 6.31], "O54": [9.22, 7.37, 7.62], "O55": [-0.36, 10.76, 6.05], "O57": [0.67, 0.95, 8.01], "O58": [2.84, -0.79, 9.28], "O59": [6.43, 10.72, 9.24], "O60": [2.86, 7.2, 0.99], "O61": [4.78, 8.34, 2.27], "O62": [0.65, -0.17, 0.62], "O64": [-0.11, 9.94, 8.59], "O66": [4.46, 9.77, 7.69], "O67": [6.47, 6.34, 4.82], "O68": [2.17, 0.33, 3.45], "O69": [8.66, -0.65, 11.48], "O70": [1.82, 4.47, 9.53], "O71": [7.11, 2.05, 7.01], "O72": [10.0, 0.81, 5.22], "O74": [9.51, 6.85, 10.33], "O75": [2.49, 3.22, 3.79], "Ta76": [10.46, 7.64, 0.98], "Ta77": [10.01, 11.47, 1.15], "Ta78": [0.99, 6.21, 9.45], "Ta79": [8.77, 0.55, 3.89], "Ta81": [4.89, 5.45, 5.43], "Ta82": [10.18, 9.14, 7.51], "Ta83": [10.28, 5.95, 6.64], "Ta84": [1.37, 9.54, 5.87], "Ta85": [11.42, 3.52, 1.66], "Ta86": [1.54, 4.89, 4.42], "Ta89": [4.83, -0.77, 9.43], "Ta90": [2.0, 8.11, 2.42], "Ta91": [2.86, 3.19, 10.48], "Ta92": [7.68, 7.65, 9.27], "Ta93": [4.77, 7.57, 0.56], "Ta94": [5.88, 9.44, 3.51], "Ta95": [8.63, -0.42, 9.68], "Ta96": [7.75, 3.03, 2.41], "Ta97": [1.15, -0.08, 9.57], "Ta98": [4.19, 3.14, 2.61], "Ta102": [8.03, 6.52, 3.7], "Ta103": [8.55, 2.88, 8.07], "Ta104": [4.08, 7.94, 8.08], "Na105": [6.4, 9.96, 6.68]}}, {"charge": "−3", "unpaired_electrons": 1, "carriers": "on or beside the defect", "formation_energy_in_r2scan_ev": 12.77, "correction_included_in_hse06_ev": 0.9, "bonds_of_the_added_Na": "O at 2.22, O at 2.24, O at 2.25, O at 2.40 Å", "atoms_with_most_spin": [{"atom": "O7", "spin": 0.91, "from_the_added_atom_angstrom": 2.2, "bonds": "Ta at 2.01, Na at 2.24 Å"}], "other_minima": [{"uncorrected_energy_over_this_in_hse06_ev": 0.07, "unpaired_electrons": 1, "carriers": "some trapped elsewhere in the film"}, {"uncorrected_energy_over_this_in_hse06_ev": 0.23, "unpaired_electrons": 1, "carriers": "some trapped elsewhere in the film"}, {"uncorrected_energy_over_this_in_hse06_ev": 2.51, "unpaired_electrons": 1, "carriers": "some trapped elsewhere in the film"}], "unpaired_electrons_tried_in_either_method": [1], "starts": {"HSE06": 6, "r²SCAN": 20}, "largest_force_ev_per_angstrom": 0.021, "relaxed_positions_of_atoms_that_moved_over_0.15_angstrom": {"O1": [2.92, 5.01, 5.8], "O3": [9.27, 6.61, 5.14], "O4": [4.22, 11.34, 11.06], "O5": [1.87, 8.84, 4.2], "O6": [4.58, 4.74, 3.66], "O7": [8.74, 9.19, 6.17], "O8": [9.87, 11.51, 2.9], "O10": [2.15, 9.65, 1.62], "O11": [-0.21, 8.27, 6.34], "O12": [9.47, 3.95, 1.63], "O13": [0.02, 4.35, 3.28], "O16": [4.5, 6.86, 6.68], "O18": [5.06, 9.26, 4.99], "O19": [1.71, 4.05, 1.19], "O22": [10.5, 9.42, 1.31], "O23": [8.24, 2.52, 4.21], "O25": [7.1, 8.35, 3.2], "O26": [4.33, 1.73, 3.98], "O27": [9.89, -0.51, 7.85], "O28": [4.41, 3.56, 9.13], "O29": [2.27, 6.28, 3.52], "O30": [11.23, 1.79, 1.38], "O32": [5.58, 4.17, 6.45], "O33": [0.4, 7.55, 2.19], "O34": [5.96, 2.71, 2.4], "O35": [8.0, 13.09, 1.92], "O37": [1.64, 13.44, -1.11], "O38": [2.55, 7.08, 8.77], "O39": [6.42, 7.92, 8.18], "O40": [6.79, 8.19, 10.89], "O41": [7.63, 5.02, 3.2], "O43": [11.02, 0.04, 10.1], "O44": [4.25, 10.89, 2.74], "O45": [11.14, 5.1, 0.36], "O46": [9.31, 6.92, 2.37], "O47": [0.5, 7.81, 10.39], "O48": [9.1, 4.59, 7.03], "O49": [2.56, 8.71, 6.95], "O50": [6.89, 11.07, 3.78], "O51": [8.59, 1.46, 9.27], "O52": [4.4, 3.94, 0.73], "O54": [9.32, 7.33, 7.82], "O58": [3.07, -0.7, 9.09], "O59": [6.68, 10.75, 9.4], "O60": [2.89, 7.01, 0.87], "O61": [4.47, 8.31, 2.3], "O62": [1.2, -0.02, 0.58], "O65": [0.87, 1.88, 5.38], "O66": [4.67, 9.79, 7.68], "O67": [6.39, 6.46, 4.92], "O68": [2.2, 0.42, 3.38], "O69": [9.17, -0.59, 11.47], "O71": [7.12, 2.09, 6.95], "O72": [9.65, 0.44, 5.37], "O73": [8.96, 9.24, 9.23], "O74": [9.51, 6.86, 10.61], "O75": [2.41, 3.24, 3.87], "Ta76": [10.62, 7.62, 1.15], "Ta77": [10.49, 11.4, 1.12], "Ta78": [1.05, 6.25, 9.46], "Ta79": [8.7, 0.69, 3.76], "Ta81": [4.86, 5.46, 5.43], "Ta82": [10.2, 9.14, 7.55], "Ta83": [10.29, 5.98, 6.67], "Ta84": [1.37, 9.49, 5.84], "Ta85": [11.48, 3.59, 1.69], "Ta86": [1.58, 4.91, 4.51], "Ta90": [2.21, 7.94, 2.39], "Ta91": [2.95, 3.25, 10.52], "Ta92": [7.76, 7.68, 9.38], "Ta93": [4.79, 7.51, 0.53], "Ta94": [5.61, 9.62, 3.39], "Ta95": [8.92, -0.34, 9.64], "Ta97": [1.37, -0.01, 9.33], "Ta98": [4.13, 3.11, 2.73], "Ta100": [3.15, -0.12, 1.83], "Ta101": [11.12, 0.65, 6.62], "Ta102": [7.96, 6.74, 3.8], "Ta103": [8.55, 2.89, 7.95], "Ta104": [4.11, 8.01, 8.07], "Na105": [6.6, 9.68, 6.58]}}, {"charge": "−4", "unpaired_electrons": 0, "lowest_of_the_charges_tried_at_fermi_levels": "above 1.98 eV", "formation_energy_in_r2scan_ev": 13.6, "correction_included_in_hse06_ev": 1.42, "bonds_of_the_added_Na": "O at 2.18, O at 2.20, O at 2.20, O at 2.44, O at 2.56, O at 2.68 Å", "unpaired_electrons_tried_in_either_method": [0], "starts": {"HSE06": 3, "r²SCAN": 15}, "largest_force_ev_per_angstrom": 0.037, "relaxed_positions_of_atoms_that_moved_over_0.15_angstrom": {"O1": [2.95, 4.99, 5.82], "O3": [9.26, 6.53, 5.11], "O4": [4.21, 11.34, 11.03], "O5": [1.82, 8.83, 4.34], "O6": [4.62, 4.74, 3.66], "O7": [8.65, 9.2, 6.06], "O8": [9.93, 11.54, 2.85], "O10": [2.14, 9.66, 1.7], "O12": [9.48, 3.99, 1.66], "O13": [0.04, 4.3, 3.28], "O16": [4.53, 6.87, 6.69], "O18": [5.0, 9.42, 4.95], "O19": [1.71, 4.05, 1.18], "O22": [10.55, 9.41, 1.33], "O23": [8.22, 2.54, 4.18], "O25": [7.09, 8.38, 3.26], "O26": [4.36, 1.75, 4.0], "O27": [9.92, -0.43, 7.82], "O28": [4.41, 3.57, 9.12], "O29": [2.25, 6.27, 3.59], "O30": [11.25, 1.8, 1.27], "O32": [5.6, 4.18, 6.45], "O33": [0.4, 7.57, 2.25], "O34": [5.96, 2.7, 2.38], "O35": [8.05, 13.14, 1.87], "O37": [1.7, 13.41, -1.14], "O38": [2.55, 7.04, 8.82], "O39": [6.42, 7.81, 8.29], "O40": [6.8, 8.19, 10.95], "O41": [7.57, 5.05, 3.17], "O43": [11.13, -0.15, 10.03], "O44": [4.28, 10.94, 2.67], "O45": [11.15, 5.14, 0.4], "O46": [9.3, 6.93, 2.36], "O47": [0.51, 7.83, 10.39], "O48": [9.08, 4.6, 7.05], "O49": [2.6, 8.69, 7.02], "O50": [6.94, 11.11, 3.66], "O51": [8.64, 1.48, 9.29], "O52": [4.4, 3.93, 0.72], "O54": [9.3, 7.27, 7.84], "O57": [0.89, 1.06, 7.77], "O58": [3.17, -0.67, 9.02], "O59": [6.71, 10.76, 9.5], "O60": [2.88, 7.03, 0.99], "O61": [4.48, 8.34, 2.35], "O62": [1.29, -0.05, 0.54], "O64": [0.38, 10.02, 8.11], "O65": [0.91, 1.93, 5.37], "O66": [4.79, 9.7, 7.71], "O67": [6.41, 6.5, 4.96], "O68": [2.24, 0.43, 3.38], "O69": [9.27, -0.54, 11.44], "O71": [7.16, 2.12, 6.95], "O72": [9.7, 0.59, 5.3], "O74": [9.52, 6.89, 10.62], "O75": [2.44, 3.25, 3.87], "Ta76": [10.67, 7.62, 1.17], "Ta77": [10.59, 11.39, 1.08], "Ta78": [1.04, 6.23, 9.47], "Ta79": [8.75, 0.72, 3.69], "Ta81": [4.87, 5.46, 5.43], "Ta82": [9.93, 9.19, 7.25], "Ta83": [10.27, 6.01, 6.69], "Ta84": [1.31, 9.51, 6.03], "Ta85": [11.49, 3.59, 1.68], "Ta86": [1.57, 4.89, 4.56], "Ta89": [5.11, -0.76, 9.37], "Ta90": [2.2, 7.99, 2.55], "Ta91": [2.95, 3.23, 10.5], "Ta92": [7.79, 7.7, 9.46], "Ta93": [4.75, 7.51, 0.59], "Ta94": [5.61, 9.7, 3.36], "Ta95": [8.94, -0.34, 9.61], "Ta97": [1.4, -0.06, 9.17], "Ta98": [4.14, 3.11, 2.74], "Ta100": [3.14, -0.1, 1.77], "Ta101": [11.13, 0.67, 6.58], "Ta102": [7.97, 6.75, 3.77], "Ta103": [8.58, 2.91, 7.96], "Ta104": [4.13, 7.96, 8.14], "Na105": [6.55, 8.58, 6.23]}}]}